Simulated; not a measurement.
{"formula": "V2O5", "space_group": "C2/m", "property": "point defect", "of": {"defect": "interstitial O"}, "method": {"name": "HSE06 supercell at one k-point, with the atoms held where r²SCAN+rVV10 left them after a search in PBEsol, and corrected for its size", "program": "VASP 6.6.1, with our DFT code for the band gap and the permittivities, and pydefect 0.10.1 for the correction", "known_error": "This sort of defect wasn't checked systematically, but donors' levels deeper than 0.1 eV were 0.3 eV from measured ones on average, and anion vacancies' 0.5 eV."}, "notes": ["Charges from +4 to −2 were calculated, in a supercell of 70 atoms whose images lie 10.4 Å apart. There, at one mean-value k-point, away from Γ, VASP relaxed 22 defect structures with PBEsol, and then, with r²SCAN+rVV10, the best at each charge that the defect held. A relaxation stops, often at its first step in the second functional, once it is predicted to gain under 4 meV more in the first or 8 meV in the second, and that gain is counted. One that runs out of steps may have up to 50 meV left. The size correction (after Kumagai and Oba) uses a static permittivity of 5 to 25 by axis.", "Each charge's spin was chosen in PBEsol, at a k-point that splits degenerate levels, so a higher one may be the true one. Only its likeliest places were calculated, so a lower one may have been missed. Only the nearest neighbours are listed, so longer bonds may be left out.", "In such a compound of V, HSE06's gap may be too wide as well as too narrow, and the levels' depths err with it.", "The remaining notes are on the crystal's structure and ground state.", "The gap in r²SCAN+rVV10 is typically 20 to 30% too narrow, by our tests."], "caution": "Some of these results are doubtful; see the notes after them.", "values": {"host_band_gap_eV": 3.14, "stable_charges": [4, 2, 0, -2], "transition_levels": [{"charges": "+4/+2", "above_valence_band_eV": 0.91, "below_conduction_band_eV": 2.23}, {"charges": "+2/0", "above_valence_band_eV": 1.95, "below_conduction_band_eV": 1.19}, {"charges": "0/-2", "above_valence_band_eV": 2.97, "below_conduction_band_eV": 0.17}]}, "structure": {"cell": {"a": 11.509, "b": 3.539, "c": 4.241, "beta": 90.38}, "sites": [["V", "4i", 0.1483, 0, 0.1091], ["O", "2a", 0, 0, 0], ["O", "4i", 0.1467, 0, 0.4811], ["O", "4i", 0.3186, 0, 0.9988]], "relaxed_in": "r²SCAN+rVV10", "starting_structure": "a calculated one from the Materials Project"}, "ground_state": {"method": "r²SCAN+rVV10", "program": "our DFT code", "energy_above_hull_meV_per_atom": 15, "magnetic_order": "none"}, "notes_on_the_results": {"notes": ["VASP then ran HSE06 on seven of the defect's structures and on the perfect cell, with the atoms held. Those are the states that were stable in r²SCAN or might become so, and the hybrid hasn't tested any other charge. The valence-band top is the perfect cell's highest level, moved by r²SCAN's step from its k-point to the true top, and the gap of 3.1 eV is HSE06's by our DFT code.", "As the Fermi level rises through the gap, the defect's charge goes from +4 to +2, then 0, then −2. (+4/+2) lies 0.91 eV above the valence-band top and 2.23 eV below the conduction-band bottom. It takes more than one electron at once (negative U), and there the charge +3 lies 0.66 eV higher. (+2/0) lies 1.95 eV above the valence-band top and 1.19 eV below the conduction-band bottom. It takes more than one electron at once (negative U), and there the charge +1 lies 0.10 eV higher. (0/−2) lies 2.97 eV above the valence-band top and 0.17 eV below the conduction-band bottom. It takes more than one electron at once (negative U), and there the charge −1 lies 0.54 eV higher.", "Counting from the valence-band top, the study from r²SCAN+rVV10's energies, in the same gap, has (+4/+2) at 0.89 eV; (+2/0) at 1.83 eV; (0/−2) at 2.71 eV.", "At a charge of −2, it has 2 V at 1.79 to 1.94 Å. At a charge of 0, it has 1 O at 1.44 Å, and one O atom has moved 0.7 Å away from it. At a charge of +2, with two unpaired electrons and 96% of the atoms' spin on two O, it has 1 O at 1.22 Å, and one V atom has moved 1.0 Å away from it. At a charge of +4, it has 2 O at 1.29 Å, and 2 V atoms have moved 1.1 Å away from it.", "At a charge of +4, HSE06 leaves a force of 2.8 eV/Å, net of any in the perfect cell, on an atom, so that state might gain up to some tenths of an eV by relaxing.", "That near the conduction-band bottom, and at so high a charge, (0/−2) may not lie in the gap at all, given the error of the correction for the cell's size.", "The remaining notes are on the crystal's structure and ground state.", "The crystal's relaxation began in space group P-1 with 14 atoms in the primitive cell, and ended within 0.03 Å of the higher symmetry of space group C2/m.", "The crystal lies 15 meV per atom above another structure of this formula, one from our own calculations in space group P4/n."]}, "run_times": {"this_property": ["Our DFT code, r²SCAN single point, 2 runs (7 atoms): 4 s (120 k-points) and 8 s (480 k-points) on 4 vCPUs (AMD EPYC).", "Our DFT code, r²SCAN single point with band energies, 3 runs (7 atoms): from 4 s (192 k-points, bands at 4 k-points) to 7 s (120 k-points, bands at 165 k-points) on 4 vCPUs, summing to 16 s.", "Our DFT code, HSE06 single point with band energies (7 atoms, 120 k-points, bands at 3 k-points): 30 s on 16 vCPUs (AMD EPYC).", "Our DFT code, r²SCAN DFPT Γ-point phonons, permittivity and Born charges with their ground state (7 atoms, 200 k-points, further k-points of its own for the field's response): 40 s on 4 vCPUs (Intel Xeon 6975P-C).", "pydefect, finite-size charge corrections, 30 runs: 1 to 3 s each on 4 vCPUs, summing to 62 s.", "Its runs, timed or not, include those on the perfect crystal, and the semilocal search for the defect's structures."]}}